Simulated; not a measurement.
{"formula": "ZrTe5", "space_group": "Cm", "property": "one free layer's structure and bands, and the energy to peel it off the crystal", "method": {"name": "r²SCAN+rVV10, with HSE06 for the gap that is marked so", "program": "dft", "known_error": "In our tests its exfoliation energies lay within the wide scatter of measurements for three crystals and 35% under the one measurement for a fourth, the gaps of 11 monolayers were on average a fifth narrower than tunnelling spectra give on a substrate (which itself narrows them), and the ionisation energies of three dichalcogenides were within 0.15 eV of the usual values on a substrate, so that with the narrow gaps their affinities came out 0.4 to 0.6 eV too large, while wide-gap BN's ionisation energy was 1.5 eV too small. Those tests were all without HSE06."}, "notes": ["Here k is in the reciprocal vectors of the layer's cell.", "The layer is polar, so its ionisation energies and affinities are for its lower face and then its upper one, by the heights in its structure.", "The layer's other figures leave out spin–orbit coupling.", "The shortest contact between the crystal's layers is Te–Te.", "The layer was relaxed with about 14 Å of vacuum between its images, keeping its symmetry, and wasn't tested for distortions or unstable vibrations. Its cell is converged to about 0.3% by its stress, with any steps made between relaxations in fixed cells.", "The space group and the ground state are the bulk crystal's, as are the sizes of the errors in the later notes, though their warnings about the method hold for the layer too.", "The remaining notes are on the crystal's structure and ground state.", "With spin–orbit coupling a gap in r²SCAN+rVV10 is usually too narrow, so it needn't be nearer the real one than the gap without."], "caution": "Some of these results are doubtful; see the notes after them.", "values": {"exfoliation_energy_meV_per_Å2": 18.1, "exfoliation_energy_meV_per_atom": 84, "layer_band_gap_eV": 0.57, "layer_gap_is_direct": false, "layer_least_direct_gap_eV": 0.84, "layer_valence_top_at": "a point near k = (0.1, −0.05)", "layer_conduction_bottom_at": "k = (0, 0.5)", "layer_band_gap_hse06_eV": 0.77, "layer_band_gap_with_spin_orbit_eV": 0.36, "layer_ionisation_energy_eV": [4.99, 5.01], "layer_electron_affinity_eV": [4.42, 4.44], "layer_step_in_vacuum_level_eV": 0.02, "layer_magnetic_order": "none", "layer_thickness_between_outermost_nuclei_Å": 4.08, "layer_strain_when_freed_percent": {"least": -0.2, "greatest": 0.9}, "layer_spacing_in_the_crystal_Å": 7.07, "shortest_contact_between_layers_Å": 4.01}, "structure": {"free_layer": {"layer_group_in_its_standard_setting": "cm11", "cell": {"a": 3.992, "b": 7.29, "gamma": 105.89}, "columns": ["element", "x", "y", "height_Å"], "atoms": [["Zr", 0.9997, 0.9994, 0.209], ["Te", 0.5064, 0.0129, -2.038], ["Te", 0.8341, 0.6683, -1.631], ["Te", 0.2126, 0.4253, -0.324], ["Te", 0.3839, 0.7679, 1.647], ["Te", 0.5867, 0.1734, 2.038]], "relaxed_in": "r²SCAN+rVV10"}, "bulk_crystal": {"cell": {"a": 13.897, "b": 3.998, "c": 8.904, "beta": 127.44}, "sites": [["Zr", "2a", 0, 0, 0], ["Te", "2a", 0.0572, 0, 0.7295], ["Te", "2a", 0.3664, 0, 0.681], ["Te", "2a", 0.5167, 0, 0.2618], ["Te", "2a", 0.6951, 0, 0.191], ["Te", "2a", 0.7523, 0, 0.9094]], "relaxed_in": "r²SCAN+rVV10", "starting_structure": "a calculated one from the Alexandria database"}}, "ground_state": {"method": "r²SCAN+rVV10", "program": "dft", "energy_above_hull_meV_per_atom": 41, "magnetic_order": "none"}, "notes_on_the_results": {"notes": ["Where the edges lie is less sure than the gap, since other valleys may come close.", "In HSE06, by the DFT code, at the same positions and without spin–orbit coupling or a dipole correction, the layer's gap is 0.77 eV, indirect by 0.29 eV. The crystal's gap in HSE06 is 0.59 eV.", "In the DFT code's r²SCAN+rVV10, with no dipole correction, the layer's gap is 0.36 eV with spin–orbit coupling and 0.57 eV without.", "The remaining notes are on the crystal's structure and ground state.", "The crystal lies 41 meV per atom above another structure of this formula, one from the Materials Project in space group Cmcm.", "In r²SCAN+rVV10, a gap as narrow as this crystal's is often half the real one, or less."]}, "run_times": {"this_property": ["r²SCAN+rVV10 single point, 3 runs (6 atoms, 384 k-points): 10 to 13 s each on 16 vCPUs, summing to 33 s.", "r²SCAN+rVV10 single point, 3 runs (6 atoms, cell with vacuum): from 15 s (40 k-points) to 20 s (64 k-points) on 4 vCPUs (AMD EPYC), summing to 55 s.", "r²SCAN+rVV10 relaxation in a fixed cell, 4 runs (6 atoms, 64 k-points, cell with vacuum): from 10 s (4 steps) to 24 s (7 steps) on 16 vCPUs, summing to 60 s.", "r²SCAN+rVV10 single point with band energies, 2 runs (6 atoms, bands at 89 k-points, cell with vacuum): 11 s (64 k-points) and 18 s (48 k-points) on 16 vCPUs (AMD EPYC).", "r²SCAN+rVV10 single point with band energies, 2 runs (6 atoms, bands at 19 k-points, cell with vacuum): 23 s (64 k-points) and 24 s (48 k-points) on 4 vCPUs (AMD EPYC).", "HSE06 single point with band energies (6 atoms, 40 k-points, bands at 5 k-points, cell with vacuum): 40 s on 32 vCPUs (AMD EPYC).", "HSE06 single point with band energies (6 atoms, 81 k-points, bands at 7 k-points): 36 s on 16 vCPUs (AMD EPYC).", "r²SCAN+rVV10+SOC single point with band energies, 2 runs (6 atoms, 40 k-points, cell with vacuum): 19 s (bands at 12 k-points) and 19 s (with a search for the band edges over many further k-points) on 16 vCPUs (AMD EPYC).", "Together these used 80 vCPU-minutes."]}}